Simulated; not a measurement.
{"formula": "RbPbCrF6", "space_group": "P3", "property": "magnetic ordering temperature, exchange couplings and magnons", "method": {"name": "r²SCAN+U (U = 1 eV on Cr) fit to collinear orders' energies, with a classical Monte Carlo", "program": "The DFT code and UppASD 6.0.2", "known_error": "On oxides and fluorides with a U it was mostly too low, and came within a quarter of the measured ordering temperature for 7 of 9 in our first test but only 1 of 11 in a second, where it gave 0.1 to 2 times the measured one, and it was far too high for a ferromagnetic iodide."}, "notes": ["These values belong to the calculated collinear order, which may well not be the real one, and another order would have others.", "The couplings are from the energies of collinear orders, with the relaxed crystal held. 14 runs were made, in cells of up to 36 atoms. The k-meshes have 16 to 36 points.", "The model leaves out anisotropy, which can hold a collinear order against a small gain.", "The Curie–Weiss temperature is much rougher than an ordering temperature, and can have the wrong sign where couplings compete.", "A coupling's neighbours are the number of such pairs that an atom of its first site has, on average.", "With the same couplings, quantum spins S would have mean-field and Curie–Weiss temperatures (S + 1)/S times as large as these classical ones.", "With a U the couplings and magnons may still be too strong. Classical spins order too low, which can hide that in the temperature.", "The values leave out spin–orbit coupling.", "The remaining notes are on the crystal's structure and ground state.", "In our tests on five chlorides and bromides, the gap in r²SCAN with a U was up to 1.5 eV too narrow. We have tested no fluoride, whose gap may be several eV too narrow.", "With spin–orbit coupling a gap in r²SCAN+U is usually too narrow, so it needn't be nearer the real one than the gap without.", "r²SCAN+U can choose the wrong magnetic order, or give one to a crystal that really has none."], "caution": "Some of these results are doubtful; see the notes after them.", "values": {"curie_temperature_K": null, "mean_field_temperature_K": null, "curie_weiss_temperature_K": -0.92, "model_keeps_the_order": false, "magnon_bandwidth_meV": null, "mean_spins_with_what_they_induce_μB": {"Cr": 3.0}, "chief_couplings": [{"pair": "Cr–Cr", "distance_Å": 4.87, "neighbours": 2, "J_meV": 0.01}, {"pair": "Cr–Cr", "distance_Å": 5.72, "neighbours": 6, "J_meV": -0.05}, {"pair": "Cr–Cr", "distance_Å": 7.51, "neighbours": 12, "J_meV": 0.0}]}, "structure": {"cell": {"a": 5.722, "c": 4.871}, "sites": [["Rb", "1a", 0, 0, 0], ["Pb", "1b", "1/3", "2/3", 0.4849], ["Cr", "1c", "2/3", "1/3", 0.3353], ["F", "3d", 0.3487, 0.1429, 0.5472], ["F", "3d", 0.481, 0.481, 0.1286]], "relaxed_in": "r²SCAN+U (U = 1 eV on Cr)", "starting_structure": "a calculated one from the Alexandria database"}, "ground_state": {"method": "r²SCAN+U", "program": "dft", "energy_above_hull_meV_per_atom": 18, "magnetic_order": "ferromagnetic", "kind_of_order_is_decided_in_this_method": false}, "notes_on_the_results": {"notes": ["They are fitted to E = −Σ J e·e over pairs of unit vectors, so a positive J favours parallel spins. There are 4 couplings, out to 7.5 Å, which take in those of longer bonds. The fit misses the energies by 0.00 meV per spin, where those energies span 0.22 meV per spin. One of the orders lies 0.17 meV per spin below the calculated order.", "All of one atom's couplings add up to: Cr −0.24 meV.", "Cooled in UppASD, the model ends in a spiral with a period of about 8.6 Å, 0.20 meV per spin below this order. In that state the Cr–Cr pairs at 5.72 Å that are parallel in this order have a mean cosine of −0.50, and the Cr–Cr pairs at 7.51 Å that are parallel in this order have a mean cosine of −0.49.", "In a classical Monte Carlo (UppASD) the cooled state orders at 0.26 K, against 0.59 K in mean field. Since that state isn't the collinear order that was calculated, neither of its temperatures is given as a value.", "The remaining notes are on the crystal's structure and ground state.", "The magnetic order is undecided, since the lowest states are too close to rank with confidence.", "The gap depends on the order: in r²SCAN+U and on the same k-points, another state, with opposed spins and no net moment, has a gap that is 0.14 eV wider."]}, "run_times": {"this_property": ["r²SCAN+U single point, 2 runs (18 atoms, 36 k-points, spin-polarised): 20 to 24 s each on 4 vCPUs (Intel Xeon).", "r²SCAN+U single point, 12 runs (spin-polarised): from 9 s (18 atoms, 32 k-points) to 47 s (36 atoms, 18 k-points) on 16 vCPUs, summing to 4.2 min.", "UppASD, classical Heisenberg Monte Carlo temperature scan with the model's ground state (1 spin and 10 couplings per cell, supercells of some thousands of spins): 30 s on 16 vCPUs (AMD EPYC).", "Together these used 78 vCPU-minutes."]}}